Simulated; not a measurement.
{"formula": "Sn(BF4)I", "space_group": "C2/m", "property": "effective masses", "method": {"name": "r²SCAN+rVV10 without spin–orbit coupling or phonons, as the bare bands' conductivity masses, averaged over each edge's carriers at 300 K", "program": "The DFT code and BoltzTraP2 26.3.1", "known_error": "In our tests against HSE06 with spin–orbit coupling, r²SCAN's mean masses were 8% off for the electrons of 12 semiconductors and 13% off for the holes of nine, which were mostly too light."}, "notes": ["A carrier's mass is the harmonic mean over directions.", "The distance to the next band is the least at one k-point, among the states within 0.1 eV of the edge.", "Spin–orbit coupling on its heavy atoms can change the masses markedly.", "Coordinates of k are in the reciprocal axes of the conventional cell.", "The remaining notes are on the crystal's structure and ground state.", "The gap of a halide in r²SCAN+rVV10 is typically 25 to 35% too narrow, by our tests.", "With spin–orbit coupling a gap in r²SCAN+rVV10 is usually too narrow, so it needn't be nearer the real one than the gap without."], "values": {"electron_mass_mₑ": 1.3, "electron_masses_by_direction_mₑ": {"along c": 1.1, "along b": 1.2, "normal to the bc plane": 1.8}, "electron_density_of_states_mass_mₑ": 1.9, "effective_density_of_conduction_states_at_300_K_per_cm3": 6.4e+19, "conduction_bottom_at": "near k = (0, 0.41, 0.5)", "distance_to_the_next_conduction_band_eV": 0.35, "hole_mass_mₑ": 2.6, "hole_masses_by_direction_mₑ": {"along c": 1.0, "along b": 7.7, "normal to the bc plane": 13}, "hole_density_of_states_mass_mₑ": 5.6, "effective_density_of_valence_states_at_300_K_per_cm3": 3.3e+20, "valence_top_at": "near k = (0, 0.61, 0)", "distance_to_the_next_valence_band_eV": 0.29}, "structure": {"cell": {"a": 11.253, "b": 7.019, "c": 7.728, "beta": 114.39}, "sites": [["Sn", "4i", 0.2059, 0, 0.1816], ["B", "4i", 0.3635, 0, 0.7588], ["I", "4i", 0.0368, 0, 0.766], ["F", "4i", 0.2716, 0, 0.5706], ["F", "4i", 0.488, 0, 0.7728], ["F", "8j", 0.1597, 0.338, 0.1467]], "relaxed_in": "r²SCAN+rVV10", "starting_structure": "a calculated one from the Alexandria database"}, "ground_state": {"method": "r²SCAN+rVV10", "program": "dft", "energy_above_hull_meV_per_atom": 31, "magnetic_order": "none"}, "run_times": {"this_property": ["r²SCAN+rVV10 single point with band energies, 5 runs (14 atoms, 36 k-points): from 11 s (bands at 255 k-points) to 23 s (bands at 282 k-points) on 16 vCPUs, summing to 83 s.", "r²SCAN+rVV10 single point with band energies (14 atoms, 36 k-points, bands at 2 k-points): 12 s on 4 vCPUs (Intel Xeon).", "BoltzTraP2, band interpolation and Boltzmann transport (14 atoms, 4 bands, 556 irreducible k-points): 5 s on 4 vCPUs (Intel Xeon).", "Together these used 23 vCPU-minutes."]}}